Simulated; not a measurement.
{"formula": "CaAg2F6", "space_group": "P-1", "property": "surface energy and band edges", "of": {"face": "(1 -1 0)", "termination": "F, with F at 0.13 Å, F at 0.29 Å and CaAg2 at 0.97 Å beneath it as cut"}, "method": {"name": "r²SCAN+rVV10 on a slab, with HSE06 for the band edges that are marked so", "program": "dft", "known_error": "Magnets with a gap are untested, and on ten faces of other crystals ionisation energies were on average 0.8 eV too low in r²SCAN and 0.4 eV off in HSE06, and up to 1.7 and 1.1 too low."}, "notes": ["The slab was started in the crystal's magnetic order, and no other was tried at the face.", "The moments are sizes, for each element's outermost atoms, however deep those lie. Each is within a sphere whose radius is about 0.4 of its atom's shortest bond, so a change in that bond at the face changes the value by that alone.", "The slab's atoms weren't shaken in DFT, so any distortion that orders the orbitals at the face may have been missed. In our tests with a U on six faces whose ions have a choice of orbitals, shaking lowered two surface energies, by 12 and 23%.", "The slab is bare and stoichiometric. A learned potential (PET-OMat) chose its cut and starting positions, from which r²SCAN+rVV10 relaxed it, with its middle held. A reconstruction may have been missed.", "The remaining notes are on the crystal's structure and ground state.", "Without a U, the gap in r²SCAN+rVV10 of a compound with moments on an open d shell can be several times too narrow.", "r²SCAN+rVV10 can choose the wrong magnetic order, or give one to a crystal that really has none."], "caution": "The crystal's structure or ground state is in some doubt; see the notes after the results.", "values": {"surface_energy_J_per_m2": 0.37, "ionisation_energy_eV": 7.81, "electron_affinity_eV": 6.9, "ionisation_energy_hse06_eV": 8.98, "electron_affinity_hse06_eV": 6.31, "tensile_surface_stress_averaged_over_directions_N_per_m": 1.0, "outer_atoms_move_out_from_slab_middle_A": {"F": -0.08}, "moment_within_spheres_of_topmost_atoms_μB": {"Ag": 0.56}, "their_moment_within_spheres_in_the_crystal_μB": {"Ag": 0.56}}, "structure": {"cell": {"a": 3.898, "b": 5.44, "c": 6.246, "alpha": 104.49, "beta": 105.08, "gamma": 97.99}, "sites": [["Ag", "2i", 0.3498, 0.3371, 0.6663], ["Ca", "1a", 0, 0, 0], ["F", "2i", 0.1331, 0.8842, 0.3388], ["F", "2i", 0.1836, 0.3846, 0.3232], ["F", "2i", 0.4692, 0.7573, 0.016]], "relaxed_in": "r²SCAN+rVV10", "starting_structure": "a calculated one from the Alexandria database", "slab": {"atoms": 108, "thickness_A": 20.1, "surface_cell": {"a": 6.25, "b": 11.63, "gamma": 82.6}}}, "ground_state": {"method": "r²SCAN+rVV10", "program": "dft", "energy_above_hull_meV_per_atom": 58, "magnetic_order": "antiferromagnetic", "kind_of_order_is_decided_in_this_method": false}, "notes_on_the_results": {"notes": ["The cut breaks 5.6 Ag–F (2.49 Å) and 5.6 Ca–F (2.40 Å) bonds per nm², besides 5.6 Ag–F (2.74 Å) contacts, for the two new faces together.", "The remaining notes are on the crystal's structure and ground state.", "The crystal's relaxation began in space group C2/m with 9 atoms in the primitive cell, and didn't keep that symmetry.", "The magnetic order is undecided, since a start with parallel spins from this structure ends lower.", "Against the structure on which the magnetic orders were first compared, the lowest one's relaxation strains the crystal by up to 14.2% and shifts atoms by up to 0.66 Å.", "Relaxed from the crystal's structure, a start with parallel spins ends as low or lower, so the magnetic order is in doubt."]}, "run_times": {"this_property": ["The learned potential PET-OMat, first guess at the structure, which DFT may not use (18 atoms): 9 s on 4 vCPUs (AMD EPYC).", "The learned potential PET-OMat, screening and relaxations of candidate slabs, 4 runs: from 2.0 min (at most 96 atoms, 1 face) to 8.4 min (at most 96 atoms, 15 faces) on 16 vCPUs (AMD EPYC), summing to 16 min.", "r²SCAN+rVV10 relaxation in a fixed cell, 7 runs (spin-polarised, cell with vacuum): from 32 s (36 atoms, 12 k-points, 7 steps) to 2.6 min (36 atoms, 30 k-points, 7 steps) on 16 vCPUs, summing to 12 min.", "r²SCAN+rVV10 single point, 12 runs (spin-polarised): from 11 s (18 atoms, 160 k-points) to 4.7 min (54 atoms, 63 k-points, cell with vacuum) on 16 vCPUs, summing to 18 min.", "r²SCAN+rVV10 single point with band energies, 5 runs (spin-polarised): from 7 s (18 atoms, 30 k-points, bands at 1 k-point) to 9.4 min (108 atoms, 15 k-points, bands at 17 k-points, cell with vacuum) on 16 vCPUs, summing to 19 min.", "HSE06 single point with band energies (18 atoms, 30 k-points, bands at 5 k-points, spin-polarised): 49 s on 16 vCPUs (Intel Xeon).", "HSE06 single point, 3 runs (spin-polarised, cell with vacuum): from 3.7 min (36 atoms, 12 k-points) to 15 min (72 atoms, 6 k-points) on 16 vCPUs, summing to 25 min.", "Together these used 24 vCPU-hours.", "These runs were for 3 cuts of its faces together."]}}